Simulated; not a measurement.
{"formula": "Np(PO4)F", "space_group": "P2_1/c", "property": "relaxed structure and formation energy", "method": {"name": "r²SCAN", "program": "dft", "known_error": "On compounds of Pa to Cm in our tests, with or without rVV10, it missed over 50 measured formation enthalpies by 0.07 to 0.08 eV per atom and 147 volumes by 2.2% on average."}, "notes": ["A learned potential took the relaxation's first steps, and DFT finished it. No distortion of lower symmetry was looked for, except any that an order of spins or orbitals brings, so the crystal may be unstable against one.", "The values with spin–orbit coupling rest on a further run, with no atom moved and the spins started along c. All the others leave it out. With Pa to Cm we haven't tested the coupling's effect on the formation energy against measurement, and it can differ much between functionals and between programs.", "The hull is built from a list of measured and predicted phases of these elements, in the same method. Most of those were relaxed by a learned potential and then loosely by DFT, which in a few left the potential's cell as it was.", "In our tests the cohesive energies of Th to Cm missed by up to 1 eV per atom.", "A label such as O1 counts that element's sites, in the structure's order.", "A partly filled 5f shell has several states in r²SCAN, and a calculation can end in one that is up to 0.1 eV per atom above the lowest, with another gap and another ranking of the magnetic orders. An order of the 5f electrons can distort a crystal far more here than it really does: in our tests it strained a cubic one by 3.5%.", "The moments on neptunium are the spins alone, without the orbital moment, which opposes the spin and is usually as large or larger. The real moments on neptunium, and their order, may be quite different, or they may vanish.", "Neptunium has no stable isotope, so this crystal is radioactive.", "r²SCAN can choose the wrong magnetic order, or give one to a crystal that really has none."], "caution": "Some of these results are doubtful; see the notes after them.", "structure": {"cell": {"a": 6.959, "b": 6.319, "c": 8.659, "beta": 91.7}, "sites": [["Np", "4e", 0.2477, 0.1515, 0.4464], ["P", "4e", 0.2556, 0.6834, 0.6047], ["O", "4e", 0.0794, 0.6745, 0.0628], ["O", "4e", 0.2555, 0.6152, 0.7721], ["O", "4e", 0.2627, 0.0058, 0.9957], ["O", "4e", 0.4256, 0.6638, 0.0741], ["F", "4e", 0.2273, 0.1917, 0.7138]], "relaxed_in": "r²SCAN", "before_relaxation": {"source": "a calculated one from the Materials Project", "space_group": "Pnma", "cell": {"a": 8.671, "b": 6.998, "c": 6.417}, "sites": [["Np", "4c", 0.0567, 0.25, 0.1513], ["P", "4c", 0.4005, 0.25, 0.8211], ["O", "4c", 0.0126, 0.25, 0.4939], ["O", "4c", 0.2328, 0.25, 0.8954], ["O", "8d", 0.067, 0.5756, 0.1742], ["F", "4c", 0.2941, 0.25, 0.3078]]}}, "values": {"formation_energy_eV_per_atom": -3.161, "energy_above_hull_meV_per_atom": 0, "cohesive_energy_eV_per_atom": 6.02, "band_gap_eV": 1.45, "gap_is_direct": false, "least_direct_gap_eV": 1.5, "density_g_per_cm3": 6.13, "volume_Å3_per_atom": 13.59, "magnetic_order": "antiferromagnetic", "kind_of_order_is_decided_in_this_method": true, "net_moment_μB_per_formula_unit": 0.0, "formation_energy_with_spin_orbit_eV_per_atom": -3.161, "band_gap_with_spin_orbit_eV": 1.4, "dimensions_of_bonding": 3, "is_polar": false, "nearest_neighbours_Å": {"P–O": 1.51, "Np–O": 2.21, "Np–F": 2.24}, "neighbours": {"Np": "6 O (4 at 2.21 to 2.29 and 2 at 2.58 to 2.59 Å) and 2 F at 2.24 and 2.34 Å", "P": "4 O at 1.51 to 1.56 Å", "O1 and O4": "1 P at 1.55 to 1.56 Å and 2 Np (1 at 2.28 to 2.29 and 1 at 2.58 to 2.59 Å)", "O2 and O3": "1 P at 1.51 to 1.52 Å and 1 Np at 2.21 to 2.26 Å", "F": "2 Np at 2.24 and 2.34 Å (159° apart)"}, "lowest_mixture_of_other_formulas": [{"formula": "Np2O(PO4)2", "space_group": "Cmce", "share_of_atoms": 0.464, "formation_energy_eV_per_atom": -3.029, "structure_is_by_analogy": true}, {"formula": "NpP2O7", "space_group": "P2_1/c", "share_of_atoms": 0.357, "formation_energy_eV_per_atom": -2.81, "structure_is_by_analogy": true}, {"formula": "NpF4", "space_group": "C2/c", "share_of_atoms": 0.179, "formation_energy_eV_per_atom": -4.0, "structure_is_from": "OQMD"}], "energy_above_that_mixture_meV_per_atom": -37}, "notes_on_the_results": {"notes": ["The crystal's relaxation began in space group Pnma with 28 atoms in the primitive cell, and didn't keep that symmetry.", "Through its 6 O and 2 F, Np shares edges with 2 Np and 1 P, and corners with 2 Np and 4 P. Through its 4 O, P shares an edge with 1 Np, and corners with 4 Np.", "The formation energy is relative to α-Np, black P (measured enthalpies usually start from red P or else from white P, which lies higher), O₂ molecules and F₂ molecules.", "Another structure of this formula, one from the Materials Project in space group Pnma, is level with the crystal, and has nearly the same volume.", "The band gap is indirect, from the zone-boundary point k = (0.5, 0.5, 0) to Γ. The least direct gap lies at the zone-boundary point k = (0.5, 0.5, 0). r²SCAN puts the filled 5f levels of neptunium too high and the empty ones too low, so the real gap may be much wider than r²SCAN's, as it was by 1.5 to 2 eV in our tests of three dioxides. Here k is in the reciprocal axes of the conventional cell."]}, "run_times": {"relaxation_and_ground_state": ["The learned potential PET-OMat, first guess at the structure, which DFT may not use (28 atoms): 10 s on 4 vCPUs (AMD EPYC).", "r²SCAN single point, 2 runs (28 atoms): 67 s (48 k-points, light settings) and 85 s (24 k-points, spin-polarised) on 4 vCPUs (AMD EPYC).", "r²SCAN single point, 28 runs (spin-polarised): from 20 s (28 atoms, 54 k-points, light settings) to 14 min (56 atoms, 24 k-points, light settings) on 16 vCPUs (AMD EPYC), summing to 1.9 h.", "r²SCAN relaxation, 2 runs (spin-polarised): 3.2 min (28 atoms, 54 k-points, 9 steps) and 30 min (56 atoms, 12 k-points, 15 steps) on 16 vCPUs (AMD EPYC).", "r²SCAN relaxation (56 atoms, 16 k-points, spin-polarised, 9 steps): 19 min on 32 vCPUs (AMD EPYC).", "r²SCAN relaxation, with its SCF unconverged, 2 runs (56 atoms, spin-polarised): 1.8 min (12 k-points) and 3.3 min (16 k-points) on 16 vCPUs (AMD EPYC).", "r²SCAN single point with band energies, 3 runs (28 atoms, spin-polarised): from 1.7 min (24 k-points, bands at 14 k-points) to 4.3 min (96 k-points, bands at 84 k-points) on 16 vCPUs (AMD EPYC), summing to 10 min.", "r²SCAN+SOC single point with band energies (28 atoms, 24 k-points, bands at 14 k-points): 8.5 min on 16 vCPUs (AMD EPYC).", "Together these used 57 vCPU-hours."]}}